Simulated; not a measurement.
{"formula": "YNiGa2", "space_group": "Cmmm", "property": "optical response and colour of a metal", "method": {"name": "r²SCAN", "program": "dft", "known_error": "In our tests on 21 metals, its reflectance near 633 nm missed the measured one by 4 percentage points in the median, but by 19 to 28 in copper, TiN and AuAl₂, and in an earlier test by 38 in VN."}, "notes": ["The spectrum is that of independent particles, without local fields or spin–orbit coupling. The free electrons' damping isn't calculated, but taken as 0.1 eV. The transitions between bands are smeared by 0.1 eV, and their lifetimes, which would smooth peaks and dips, are left out.", "A reflectance is a flat surface's at normal incidence, and the colour is that of its mirror reflection in daylight. They and ε are means over polarisations. The film is free-standing and has that mean ε, and the sunlight is AM1.5G. The sphere is far smaller than the wavelength, and a value for a range is a mean over photon energy.", "The lowest plasmon is taken as the first energy at which ε₁ rises through zero with an ε₂ under 2, or under 5 if that zero is sharp. The strongest peak of energy loss can lie far higher. Over 8 eV ε₁ often grazes zero, so the plasmon can be many eV wide, and another zero could have counted. Its energy hasn't been tested against measurement."], "values": {"unscreened_plasma_energy_of_free_electrons_eV": 5.03, "least_unscreened_plasma_energy_over_polarisations_eV": 2.42, "polarisation_of_plasmon_and_onset": "along c", "lowest_plasmon_eV": 14.24, "interband_onset_eV": null, "reflectance_percent": {"450 nm": 37, "550 nm": 47, "633 nm": 55, "650 nm": 56}, "permittivity_at_633_nm": {"ε1": -4.9, "ε2": 13}, "interband_ε2": {"0.5 eV": 28, "0.75 eV": 31, "1 eV": 24, "1.25 eV": 23, "1.5 eV": 19, "2 eV": 12, "3 eV": 8.3, "5 eV": 9.1}, "plasmonic_quality_−ε1/ε2_at_633_nm": 0.36, "colour_CIELAB": {"L*": 75, "a*": 2, "b*": 11, "C*": 11}, "sunlight_absorbed_by_an_opaque_piece_percent": 42, "daylight_through_a_10_nm_film_percent": 38, "width_of_hyperbolic_range_eV": 0.0, "absorption_of_a_small_sphere_in_water_um2_per_um3": {"400 to 700 nm": 23, "700 to 1350 nm": 6.2}, "mean_interband_ε2_from_800_to_2500_nm": 25}, "structure": {"cell": {"a": 4.084, "b": 17.261, "c": 4.043}, "sites": [["Y", "4i", 0, 0.3571, 0], ["Ni", "4j", 0, 0.0743, 0.5], ["Ga", "2a", 0, 0, 0], ["Ga", "2c", 0.5, 0, 0.5], ["Ga", "4j", 0, 0.2095, 0.5]], "relaxed_in": "r²SCAN", "starting_structure": "a guess, made by putting other elements into another crystal's structure, and relaxing or resizing it with learned potentials"}, "ground_state": {"method": "r²SCAN", "program": "dft", "energy_above_hull_meV_per_atom": 0, "magnetic_order": "none"}, "notes_on_the_results": {"notes": ["The free electrons' plasma energy is 5.03 eV (5.7 along a, 2.4 along b and 6.1 along c). The plasmon is given for light polarised along c, where the crystal conducts best. That polarisation's ε₁ first rises through zero at 2.30 eV, but with an ε₂ of 6.9 that is too damped to count as a plasmon. The lowest zero that is sharp, or has little loss, is the plasmon at 14.24 eV.", "Up to 8 eV, the mean ε₂ of the transitions between bands has a local peak of 11 at 3.9 eV. For light polarised along c, the ε₂ of the transitions between bands is already over 1 at 0.3 eV, the lowest energy that is looked at, so no onset is given. A clear window, in which it stays under 1 just above the plasmon, is looked for only where the plasmon lies under 5 eV.", "At 633 nm, by axis, ε is −3.8 + 10i along a, −6.9 + 23i along b and −3.9 + 7.8i along c. Depending on the polarisation, it reflects 52% along a, 62% along b and 51% along c, a contrast of 11 points.", "The absorption of a small sphere of it in water has no strong, clear peak between 0.5 and 5 eV, but rises to 53 μm² per μm³ by 5 eV. The sphere's plasmon needs ε₁ near −3.5 and a small ε₂.", "From 0.3 eV, the lowest energy that is looked at, to 1.53 eV, ε₁ is negative for one polarisation and positive for another, and that is the widest of several such stretches. But to count as hyperbolic it has to be larger in size than ε₂ in both, and no such range is 0.05 eV wide. Within that stretch it comes nearest at 0.48 eV, where ε is −122 + 47i along a, 30 + 58i along b and −139 + 43i along c."]}, "run_times": {"this_property": ["r²SCAN single point with independent-particle optics (8 atoms, 432 k-points, 216-point k-mesh for the optics, 121 bands, k·p interpolation between the k-points): 2.0 min on 4 vCPUs (AMD EPYC)."]}}